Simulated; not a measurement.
{"material": "amorphous SiO₂/largely crystalline HfO₂ with an oxide layer of 75% In and 25% Ca", "family": "dipole layers between amorphous silica and largely crystalline hafnia", "design": {"dopant": "Ca", "codopant": "In", "share": 75}, "added_cations_1e14_per_cm2": {"Ca": 1.81, "In": 5.44}, "method": "Learned potentials made this structure. NEP89 quenched the two films, and PET-MAD relaxed them, and then, with every mass set to 25 u, melted the middle of the stack at 5000 K, held it at 3200 K for 4.5 ps, cooled it to 1400 K in 9 ps and then to 100 K, and relaxed it. r²SCAN at 500 eV (PAW, Γ point, dipole correction) then relaxed it for up to 12 steps, towards 0.12 eV/Å. Atoms tagged 0 stayed where the potentials put them, and those tagged 2 moved as one body. The undoped stacks' and crystalline oxides' values were calculated beforehand in the DFT code, with the same PAW files. A threshold shift is the vacuum step of a blank, which is the same stack with a layer of HfO₂, less this stack's.", "check_against_measurements": "This method missed its check: for six elements, differences between mean shifts were 0.32 V off, where 0.25 was allowed and predicting no change gives 0.44. That supports a large change's direction, and not its size. The other quantities are unchecked. No measured shift was compared for Ca. No measured shift was compared for In.", "limits": "There is no silicon channel, gate metal or fixed charge, and the layer was put at the interface by hand. The potentials have no explicit long-range electrostatics. PET-MAD's energies favour large dipoles more than r²SCAN's do, so it probably exaggerates differences between layers. The slab's free faces can set its gap. The melt's height is fixed by an assumed volume for each oxide, which the added thickness mostly repeats.", "note": "This is one small glass. Its step scatters from glass to glass by 0.6 to 1.2 V, depending on the layer, so only the mean of many is a prediction. A state's shares are as the DFT code divides it among the atoms, and another division would give other shares.", "zero_of_the_shifts": "The blank only adds HfO₂ to HfO₂, which should shift nothing, yet its vacuum step lies 0.26 ± 0.05 V from that of the stack with no layer, for an unknown cause. So the zero of these shifts is unsure by about that much, and those from the blank were mostly more negative than the measured ones.", "threshold_shift_of_all_cells_V": {"mean": -0.485, "standard_error": 0.079, "cells": 127, "mean_from_the_stack_with_no_layer": -0.219}, "r2SCAN": {"vacuum_step_hafnia_less_silica_eV": 0.174, "slab_gap_eV": 2.455, "highest_filled_state_shares": {"Si": 0.0, "O": 0.92, "Hf": 0.04, "Ca": 0.0, "In": 0.03}, "lowest_empty_state_shares": {"Si": 0.47, "O": 0.52, "Hf": 0.0, "Ca": 0.0, "In": 0.01}, "threshold_shift_V": -2.149, "largest_force_left_eV_per_angstrom": 0.094, "dopants": {"Ca": {"effective_coordination_number": 4.28, "oxygen_bond_angstrom": 2.352, "share_of_its_oxygens_on_Si": 1.0, "share_of_its_oxygens_on_Hf": 0.14}, "In": {"effective_coordination_number": 4.71, "oxygen_bond_angstrom": 2.119, "share_of_its_oxygens_on_Si": 0.43, "share_of_its_oxygens_on_Hf": 0.65}}, "Si_O_Si_bridges": 37, "oxygens_on_one_Si": 21, "O_O_bonds": 0}, "structure_from_the_learned_potentials": {"cell_angstrom": [10.5, 10.5, 29.0], "elements": "Si Si O O O Si O Si Si O O Si O O Si O O O O O O Si O O Si Si Si Si O O O Si O O O O Si O Si O O O O O Si O O O Si O O Si O Si O O Si O O O Si O Si O O O O O Si O Si O O O O Hf O Hf O Hf O O Hf O Hf Hf O O Hf O O O Hf O Hf O Hf O O O Hf O Hf O Hf Hf O Hf O O O O O O O O O O O O Hf O O O O Hf Hf O O Hf O O O Hf Hf Hf O Hf O O Hf O O O Ca O O Ca In O O O In In O In In O O O O O In", "tags": "0110110001000111101101101011110110011101111111001001001110100000110001002121111122221222211212122111112211122121112121212212121212222122211122111111111111111111111", "positions_angstrom": [[5.265, 9.789, 6.254], [8.375, 5.151, 8.951], [2.041, 6.54, 13.238], [4.364, 3.748, 6.659], [8.549, 5.536, 10.494], [1.769, 5.146, 12.445], [2.082, 4.79, 7.309], [4.171, 7.804, 8.267], [0.012, 1.104, 6.981], [0.668, 0.964, 15.069], [4.382, 6.175, 7.987], [0.307, 8.926, 5.989], [2.952, 1.602, 7.464], [9.425, 1.949, 19.808], [7.882, 9.201, 15.361], [8.781, 5.242, 13.04], [7.223, 3.905, 14.492], [5.263, 8.869, 7.631], [9.146, 2.621, 13.204], [8.801, 10.156, 11.633], [6.665, 4.502, 8.78], [4.568, 8.272, 11.311], [1.806, 2.924, 9.201], [0.81, 10.486, 6.092], [9.244, 3.348, 18.982], [8.231, 9.89, 6.226], [1.277, 7.221, 14.53], [5.719, 3.385, 14.574], [3.1, 4.973, 11.528], [0.788, 9.372, 11.066], [0.596, 0.721, 8.479], [8.762, 3.983, 14.056], [1.659, 3.899, 13.448], [3.448, 6.298, 5.618], [4.139, 8.991, 5.328], [5.208, 6.685, 15.46], [2.154, 10.169, 11.376], [9.63, 7.515, 12.022], [2.056, 1.378, 8.797], [3.266, 9.078, 11.88], [9.162, 8.483, 9.75], [8.282, 0.285, 15.132], [4.903, 6.787, 12.147], [7.047, 2.091, 10.473], [9.49, 5.92, 11.783], [5.875, 9.156, 11.422], [1.498, 8.148, 5.198], [10.365, 4.466, 8.786], [9.737, 8.928, 11.234], [6.758, 9.815, 5.568], [2.825, 8.132, 7.409], [6.162, 3.233, 9.779], [8.307, 6.558, 8.079], [2.994, 7.885, 5.801], [4.102, 7.901, 9.826], [2.662, 0.467, 10.013], [4.626, 5.063, 12.023], [8.932, 0.849, 6.618], [10.482, 6.746, 17.821], [9.318, 9.075, 5.3], [3.603, 5.219, 6.879], [0.397, 2.699, 6.87], [4.455, 2.186, 7.265], [5.073, 0.924, 6.428], [5.455, 4.175, 10.962], [0.456, 5.288, 11.517], [5.297, 2.321, 8.664], [10.45, 8.149, 7.408], [1.056, 3.74, 7.979], [4.829, 4.417, 13.54], [9.045, 8.014, 8.237], [8.076, 9.159, 7.659], [2.092, 5.732, 23.742], [8.003, 3.067, 18.004], [9.088, 5.732, 23.739], [0.36, 5.327, 16.365], [9.194, 7.04, 19.946], [3.759, 5.318, 19.585], [9.145, 8.712, 16.267], [7.293, 0.578, 19.492], [9.081, 2.923, 23.798], [2.086, 0.482, 23.748], [0.339, 1.774, 23.376], [0.343, 0.52, 21.792], [7.221, 6.247, 19.735], [9.094, 9.611, 22.279], [9.092, 0.483, 23.75], [0.338, 3.246, 21.99], [3.84, 7.022, 23.374], [3.195, 1.093, 16.264], [5.676, 4.637, 20.099], [5.589, 8.172, 23.801], [9.247, 8.442, 18.427], [5.585, 0.482, 23.735], [9.893, 0.286, 16.515], [7.347, 0.515, 21.792], [2.09, 4.36, 22.271], [5.138, 3.692, 16.072], [6.768, 5.477, 17.95], [1.978, 4.509, 20.182], [6.029, 3.471, 18.188], [5.476, 9.982, 20.078], [9.085, 4.357, 22.272], [7.326, 5.768, 21.792], [2.298, 2.381, 17.46], [3.639, 8.496, 19.572], [2.272, 1.524, 19.349], [5.583, 4.362, 22.275], [2.092, 2.924, 23.799], [6.194, 2.218, 19.929], [2.09, 8.174, 23.8], [0.404, 1.649, 17.673], [2.09, 9.65, 20.203], [3.922, 3.321, 18.574], [7.344, 8.492, 21.989], [8.922, 4.543, 20.107], [5.585, 5.73, 23.753], [9.121, 9.787, 20.128], [3.828, 0.513, 21.787], [5.804, 1.298, 17.78], [5.59, 9.604, 22.271], [5.582, 2.922, 23.799], [10.498, 4.202, 18.293], [3.841, 8.489, 21.981], [1.239, 8.794, 14.441], [3.835, 1.773, 23.368], [0.481, 0.524, 19.56], [3.837, 3.236, 21.974], [2.321, 6.935, 19.568], [7.339, 7.022, 23.376], [0.343, 8.492, 21.979], [0.344, 5.77, 21.787], [7.332, 3.242, 21.98], [0.41, 5.853, 19.633], [0.342, 7.026, 23.37], [2.091, 9.61, 22.273], [3.844, 5.766, 21.79], [5.595, 7.369, 17.389], [4.136, 5.878, 17.728], [2.086, 6.577, 15.819], [7.335, 1.776, 23.37], [9.095, 8.172, 23.802], [7.28, 7.938, 18.484], [8.36, 0.085, 17.884], [7.57, 0.947, 13.04], [4.419, 9.724, 14.487], [9.696, 4.019, 15.361], [7.214, 10.34, 9.992], [2.469, 10.361, 14.635], [4.181, 8.765, 17.734], [2.012, 4.066, 16.425], [1.969, 0.722, 12.615], [0.634, 2.175, 13.435], [5.585, 8.075, 14.033], [6.454, 9.031, 16.175], [5.257, 0.429, 16.027], [3.684, 5.26, 15.801], [0.362, 9.67, 18.017], [7.548, 8.588, 13.904], [5.687, 1.804, 14.29], [10.366, 6.503, 14.814], [5.181, 7.109, 19.703], [4.267, 1.433, 19.877]]}, "structure_after_r2SCAN": {"cell_angstrom": [10.5, 10.5, 29.0], "elements": "Si Si O O O Si O Si Si O O Si O O Si O O O O O O Si O O Si Si Si Si O O O Si O O O O Si O Si O O O O O Si O O O Si O O Si O Si O O Si O O O Si O Si O O O O O Si O Si O O O O Hf O Hf O Hf O O Hf O Hf Hf O O Hf O O O Hf O Hf O Hf O O O Hf O Hf O Hf Hf O Hf O O O O O O O O O O O O Hf O O O O Hf Hf O O Hf O O O Hf Hf Hf O Hf O O Hf O O O Ca O O Ca In O O O In In O In In O O O O O In", "tags": "0110110001000111101101101011110110011101111111001001001110100000110001002121111122221222211212122111112211122121112121212212121212222122211122111111111111111111111", "positions_angstrom": [[5.265, 9.789, 6.254], [8.369, 5.163, 8.965], [2.014, 6.829, 12.938], [4.364, 3.748, 6.659], [8.517, 5.602, 10.494], [1.74, 5.34, 12.386], [2.082, 4.79, 7.309], [4.171, 7.804, 8.267], [0.012, 1.104, 6.981], [0.908, 1.273, 14.996], [4.382, 6.175, 7.987], [0.307, 8.926, 5.989], [2.952, 1.602, 7.464], [9.643, 2.226, 19.717], [8.166, 9.479, 15.208], [8.73, 5.463, 13.056], [7.342, 3.668, 14.157], [5.263, 8.869, 7.631], [9.444, 2.901, 13.031], [8.719, 10.27, 11.552], [6.665, 4.502, 8.78], [4.467, 8.184, 11.373], [1.807, 2.924, 9.195], [0.81, 10.486, 6.092], [9.483, 3.61, 18.857], [8.231, 9.89, 6.226], [1.388, 7.483, 14.322], [5.788, 3.405, 14.494], [3.023, 4.914, 11.482], [0.736, 9.59, 11.091], [0.596, 0.721, 8.479], [8.881, 4.138, 13.971], [1.655, 4.252, 13.562], [3.448, 6.298, 5.618], [4.139, 8.991, 5.328], [5.496, 6.938, 15.258], [2.174, 10.257, 11.378], [9.653, 7.636, 11.965], [2.056, 1.378, 8.797], [3.208, 9.09, 11.849], [9.179, 8.538, 9.728], [8.544, 0.566, 14.976], [4.799, 6.689, 12.042], [7.027, 2.11, 10.508], [9.466, 6.048, 11.767], [5.806, 9.019, 11.672], [1.498, 8.148, 5.198], [10.365, 4.466, 8.786], [9.709, 9.063, 11.208], [6.758, 9.815, 5.568], [2.825, 8.132, 7.409], [6.147, 3.233, 9.775], [8.307, 6.558, 8.079], [2.994, 7.885, 5.801], [4.157, 7.99, 9.812], [2.706, 0.467, 9.972], [4.556, 5.028, 11.968], [8.932, 0.849, 6.618], [10.763, 6.993, 17.64], [9.318, 9.075, 5.3], [3.603, 5.219, 6.879], [0.397, 2.699, 6.87], [4.455, 2.186, 7.265], [5.073, 0.924, 6.428], [5.372, 4.138, 10.904], [0.4, 5.352, 11.485], [5.297, 2.321, 8.664], [10.45, 8.149, 7.408], [1.056, 3.74, 7.979], [4.851, 4.428, 13.487], [9.045, 8.014, 8.237], [8.076, 9.159, 7.659], [2.365, 6.023, 23.586], [8.229, 3.281, 17.899], [9.36, 6.023, 23.582], [0.555, 5.564, 16.19], [9.493, 7.314, 19.794], [4.027, 5.628, 19.428], [9.417, 9.021, 16.139], [7.561, 0.923, 19.376], [9.354, 3.213, 23.642], [2.359, 0.772, 23.592], [0.612, 2.064, 23.22], [0.615, 0.811, 21.636], [7.513, 6.504, 19.581], [9.367, 9.902, 22.122], [9.365, 0.774, 23.594], [0.611, 3.537, 21.834], [4.112, 7.312, 23.218], [3.345, 1.317, 16.298], [5.95, 4.94, 19.93], [5.862, 8.462, 23.645], [9.516, 8.709, 18.284], [5.858, 0.772, 23.578], [10.1, 0.599, 16.428], [7.62, 0.805, 21.636], [2.363, 4.65, 22.114], [5.403, 3.933, 15.979], [7.031, 5.736, 17.782], [2.247, 4.808, 20.013], [6.263, 3.738, 18.063], [5.73, 10.244, 19.944], [9.358, 4.648, 22.116], [7.598, 6.059, 21.636], [2.49, 2.7, 17.409], [3.955, 8.816, 19.408], [2.484, 1.879, 19.295], [5.855, 4.652, 22.118], [2.365, 3.214, 23.643], [6.418, 2.522, 19.838], [2.362, 8.465, 23.644], [0.605, 1.943, 17.597], [2.387, 9.953, 20.03], [4.164, 3.628, 18.445], [7.617, 8.783, 21.833], [9.134, 4.823, 19.946], [5.858, 6.02, 23.596], [9.403, 10.062, 19.976], [4.1, 0.803, 21.631], [6.012, 1.538, 17.725], [5.863, 9.894, 22.115], [5.855, 3.213, 23.643], [10.738, 4.458, 18.163], [4.114, 8.779, 21.825], [1.353, 9.059, 14.25], [4.107, 2.063, 23.212], [0.73, 0.795, 19.448], [4.11, 3.527, 21.817], [2.608, 7.242, 19.398], [7.612, 7.312, 23.22], [0.615, 8.783, 21.823], [0.617, 6.06, 21.631], [7.605, 3.533, 21.823], [0.712, 6.146, 19.472], [0.615, 7.316, 23.214], [2.364, 9.9, 22.116], [4.117, 6.056, 21.634], [5.902, 7.601, 17.21], [4.39, 6.182, 17.546], [2.291, 6.8, 15.515], [7.608, 2.066, 23.214], [9.368, 8.462, 23.646], [7.572, 8.171, 18.311], [8.582, 0.371, 17.759], [7.732, 1.384, 13.002], [4.498, 9.823, 14.542], [9.705, 4.277, 15.332], [7.07, 10.323, 10.124], [2.621, 10.577, 14.637], [4.528, 9.105, 17.561], [2.252, 4.368, 16.329], [2.151, 0.906, 12.533], [0.888, 2.402, 13.326], [5.855, 8.417, 13.875], [6.738, 9.277, 16.018], [5.337, 0.474, 16.126], [3.937, 5.539, 15.635], [0.61, 9.964, 17.876], [7.847, 8.808, 13.788], [5.636, 1.828, 14.282], [10.498, 6.754, 14.68], [5.452, 7.393, 19.51], [4.508, 1.709, 19.733]]}, "run_times": ["melt and quench of 2 cells with the learned potential PET-MAD, 64 runs (163 atoms): 2,152 to 5,158 s each on 4 vCPUs (AMD EPYC, Intel Xeon).", "r²SCAN relaxation, 127 runs (163 atoms): 127 to 1,056 s each on 16 vCPUs (AMD EPYC, Intel Xeon).", "HSE06 single point, 4 runs (163 atoms): 449 to 488 s each on 16 vCPUs (AMD EPYC)."]}